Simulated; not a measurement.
{"series": "Ions by the loss of Cl from HfCl2X, in the gas", "what_changes": "the ligand X", "about": "These values are gathered from the members' own records, and the series may have further members that aren't given here. A pair of members is compared in the methods that have both. The methods disagree on it if two put it in opposite orders, each by more than any stated margin, and it's otherwise too close to tell if one is within that margin. Signs are counted likewise. A percentage is null where the mean size is within the margin. Agreement between methods doesn't show that they're right.", "quantities": [{"quantity": "the threshold at 0 K of dissociative attachment, with the electron on what is lost, in eV", "methods_and_checks": ["A threshold is the least energy that an electron has to bring for the parts at rest, with no barrier or resonance calculated, and a negative one means that the step gives out energy. Single points in PySCF, in a triple-zeta basis with diffuse functions (quadruple zeta for CCSD(T)), on ωB97X-D3(BJ) structures, with a shared spin–orbit shift and, unless the value is vertical, zero-point energy. A member may never have been made. Each ion has the lowest form that any start reached. Other isomers weren't searched for, and may lie lower. Thresholds of attachment aren't checked against measurements."], "members": [{"member": "e⁻ + HfCpCl2 → HfCpCl + Cl⁻ (X = Cp)", "note": "The methods disagree on the spin of HfCpCl: the triplet is lower in r²SCAN-D4, by up to 0.03 eV. The relaxed HfCpCl is taken as the singlet in every method. In ωB97M-V, HfCpCl is a mixture of spins (⟨S²⟩ is 0.45, against 0.00 for a pure singlet), and no energy is corrected for that.", "ωB97M-V": 1.59, "PBE0-D3(BJ)": 1.72, "r²SCAN-D4": 1.8, "B2GP-PLYP-D3(BJ)": 1.78, "CCSD(T)": 1.69}, {"member": "e⁻ + HfHCl2 → HfHCl + Cl⁻ (X = H)", "note": "In ωB97M-V, HfHCl is a mixture of spins (⟨S²⟩ is 0.26, against 0.00 for a pure singlet), and no energy is corrected for that.", "ωB97M-V": 1.72, "PBE0-D3(BJ)": 1.88, "r²SCAN-D4": 1.97, "B2GP-PLYP-D3(BJ)": 1.93, "CCSD(T)": 1.78}, {"member": "e⁻ + HfMeCl2 → HfMeCl + Cl⁻ (X = Me)", "note": "In the reference determinant of CCSD(T), HfMeCl is a mixture of spins (⟨S²⟩ is 0.49, against 0.00 for a pure singlet), which makes CCSD(T) less sure.", "ωB97M-V": 1.63, "PBE0-D3(BJ)": 1.81, "r²SCAN-D4": 1.92, "B2GP-PLYP-D3(BJ)": 1.79, "CCSD(T)": 1.68}, {"member": "e⁻ + HfEtCl2 → HfEtCl + Cl⁻ (X = Et)", "ωB97M-V": 1.55, "PBE0-D3(BJ)": 1.82, "r²SCAN-D4": 1.87, "B2GP-PLYP-D3(BJ)": 1.7, "CCSD(T)": 1.53}, {"member": "e⁻ + HfFCl2 → HfFCl + Cl⁻ (X = F)", "note": "In the reference determinant of CCSD(T), HfFCl is a mixture of spins (⟨S²⟩ is 0.48, against 0.00 for a pure singlet), which makes CCSD(T) less sure.", "ωB97M-V": 1.5, "PBE0-D3(BJ)": 1.74, "r²SCAN-D4": 1.86, "B2GP-PLYP-D3(BJ)": 1.69, "CCSD(T)": 1.57}, {"member": "e⁻ + HfCl3 → HfCl2 + Cl⁻ (X = Cl)", "note": "In the reference determinant of CCSD(T), HfCl2 is a mixture of spins (⟨S²⟩ is 0.51, against 0.00 for a pure singlet), which makes CCSD(T) and B2GP-PLYP-D3(BJ) less sure.", "ωB97M-V": 1.46, "PBE0-D3(BJ)": 1.72, "r²SCAN-D4": 1.85, "B2GP-PLYP-D3(BJ)": 1.7, "CCSD(T)": 1.57}, {"member": "e⁻ + HfCl2Br → HfClBr + Cl⁻ (X = Br)", "note": "In ωB97M-V, HfClBr is a mixture of spins (⟨S²⟩ is 0.17, against 0.00 for a pure singlet), and no energy is corrected for that.", "ωB97M-V": 1.46, "PBE0-D3(BJ)": 1.71, "r²SCAN-D4": 1.84, "B2GP-PLYP-D3(BJ)": 1.7, "CCSD(T)": 1.58}, {"member": "e⁻ + HfCl2I → HfClI + Cl⁻ (X = I)", "note": "In ωB97M-V, HfClI is a mixture of spins (⟨S²⟩ is 0.21, against 0.00 for a pure singlet), and no energy is corrected for that.", "ωB97M-V": 1.48, "PBE0-D3(BJ)": 1.72, "r²SCAN-D4": 1.85, "B2GP-PLYP-D3(BJ)": 1.71, "CCSD(T)": 1.61}, {"member": "e⁻ + HfCl2(NH2) → HfCl(NH2) + Cl⁻ (X = NH2, amido)", "ωB97M-V": 1.55, "PBE0-D3(BJ)": 1.78, "r²SCAN-D4": 1.93, "B2GP-PLYP-D3(BJ)": 1.71, "CCSD(T)": 1.54}, {"member": "e⁻ + HfCl2(NMe2) → HfCl(NMe2) + Cl⁻ (X = NMe2, dimethylamido)", "ωB97M-V": 1.58, "PBE0-D3(BJ)": 1.83, "r²SCAN-D4": 1.92, "B2GP-PLYP-D3(BJ)": 1.71, "CCSD(T)": 1.56}, {"member": "e⁻ + HfCl2(NEtMe) → HfCl(NEtMe) + Cl⁻ (X = NEtMe, ethylmethylamido)", "ωB97M-V": 1.55, "PBE0-D3(BJ)": 1.73, "r²SCAN-D4": 1.87, "B2GP-PLYP-D3(BJ)": 1.67, "CCSD(T)": 1.52}, {"member": "e⁻ + HfCl2(NEt2) → HfCl(NEt2) + Cl⁻ (X = NEt2, diethylamido)", "ωB97M-V": 1.56, "PBE0-D3(BJ)": 1.75, "r²SCAN-D4": 1.9, "B2GP-PLYP-D3(BJ)": 1.68}, {"member": "e⁻ + HfCl2(OH) → HfCl(OH) + Cl⁻ (X = OH, hydroxo)", "ωB97M-V": 1.45, "PBE0-D3(BJ)": 1.79, "r²SCAN-D4": 1.86, "B2GP-PLYP-D3(BJ)": 1.63, "CCSD(T)": 1.47}, {"member": "e⁻ + HfCl2(OMe) → HfCl(OMe) + Cl⁻ (X = OMe, methoxo)", "ωB97M-V": 1.44, "PBE0-D3(BJ)": 1.76, "r²SCAN-D4": 1.87, "B2GP-PLYP-D3(BJ)": 1.59, "CCSD(T)": 1.46}, {"member": "e⁻ + HfCl2(OEt) → HfCl(OEt) + Cl⁻ (X = OEt, ethoxo)", "ωB97M-V": 1.44, "PBE0-D3(BJ)": 1.75, "r²SCAN-D4": 1.86, "B2GP-PLYP-D3(BJ)": 1.59, "CCSD(T)": 1.46}, {"member": "e⁻ + HfCl2(OiPr) → HfCl(OiPr) + Cl⁻ (X = OiPr, isopropoxo)", "ωB97M-V": 1.44, "PBE0-D3(BJ)": 1.76, "r²SCAN-D4": 1.87, "B2GP-PLYP-D3(BJ)": 1.59, "CCSD(T)": 1.46}, {"member": "e⁻ + HfCl2(OtBu) → HfCl(OtBu) + Cl⁻ (X = OtBu, tert-butoxo)", "ωB97M-V": 1.44, "PBE0-D3(BJ)": 1.75, "r²SCAN-D4": 1.87, "B2GP-PLYP-D3(BJ)": 1.59}], "agreement": {"margin": 0.05, "all methods": {"on_each_member's_sign": {"agree": 17, "disagree": 0}, "on_each_pair's_order": {"agree": 19, "disagree": 19, "too_close_to_tell": 98}}, "PBE0-D3(BJ) against ωB97M-V": {"on_each_member's_sign": {"agree": 17, "disagree": 0}, "on_each_pair's_order": {"agree": 41, "disagree": 2, "too_close_to_tell": 93}, "mean_difference": 0.246, "mean_absolute_difference_as_percent_of_the_mean_size": 16.2, "mean_absolute_difference_in_changes_between_members_as_percent_of_their_mean_size": 80.6}, "r²SCAN-D4 against ωB97M-V": {"on_each_member's_sign": {"agree": 17, "disagree": 0}, "on_each_pair's_order": {"agree": 34, "disagree": 6, "too_close_to_tell": 96}, "mean_difference": 0.357, "mean_absolute_difference_as_percent_of_the_mean_size": 23.5, "mean_absolute_difference_in_changes_between_members_as_percent_of_their_mean_size": 81.1}, "B2GP-PLYP-D3(BJ) against ωB97M-V": {"on_each_member's_sign": {"agree": 17, "disagree": 0}, "on_each_pair's_order": {"agree": 65, "disagree": 0, "too_close_to_tell": 71}, "mean_difference": 0.172, "mean_absolute_difference_as_percent_of_the_mean_size": 11.3, "mean_absolute_difference_in_changes_between_members_as_percent_of_their_mean_size": 49.8}, "CCSD(T) against ωB97M-V": {"on_each_member's_sign": {"agree": 15, "disagree": 0}, "on_each_pair's_order": {"agree": 51, "disagree": 4, "too_close_to_tell": 50}, "mean_difference": 0.0427, "mean_absolute_difference_as_percent_of_the_mean_size": 3.5, "mean_absolute_difference_in_changes_between_members_as_percent_of_their_mean_size": 67.7}}}, {"quantity": "the threshold at 0 K of dissociative ionisation, in eV", "methods_and_checks": ["A threshold is the least energy that an electron has to bring for the parts at rest, with no barrier or resonance calculated, and a negative one means that the step gives out energy. Single points in PySCF, in a triple-zeta basis with diffuse functions (quadruple zeta for CCSD(T)), on ωB97X-D3(BJ) structures, with a shared spin–orbit shift and, unless the value is vertical, zero-point energy. A member may never have been made. Each ion has the lowest form that any start reached. Other isomers weren't searched for, and may lie lower. The check that follows covers only the members that are marked as within it. On 16 measured thresholds of dissociative ionisation (of halomethanes, three hydrides and three carbonyls), ωB97M-V is off by a mean of 0.25 eV (2.1%), which passes the limit of 3% that was set beforehand, as do its trends."], "members": [{"member": "e⁻ + HfCpCl2 → HfCpCl⁺ + Cl + 2 e⁻ (X = Cp)", "ωB97M-V": 11.74, "PBE0-D3(BJ)": 11.67, "r²SCAN-D4": 11.81, "B2GP-PLYP-D3(BJ)": 11.75, "CCSD(T)": 11.77}, {"member": "e⁻ + HfHCl2 → HfHCl⁺ + Cl + 2 e⁻ (X = H)", "ωB97M-V": 12.58, "PBE0-D3(BJ)": 12.53, "r²SCAN-D4": 12.66, "B2GP-PLYP-D3(BJ)": 12.57, "CCSD(T)": 12.58}, {"member": "e⁻ + HfMeCl2 → HfMeCl⁺ + Cl + 2 e⁻ (X = Me)", "ωB97M-V": 12.21, "PBE0-D3(BJ)": 12.12, "r²SCAN-D4": 12.23, "B2GP-PLYP-D3(BJ)": 12.16, "CCSD(T)": 12.23}, {"member": "e⁻ + HfEtCl2 → HfEtCl⁺ (rearranged) + Cl + 2 e⁻ (X = Et)", "note": "HfEtCl⁺ has 1 new Hf–C contact at a bonding distance (2.44 Å). So this value isn't comparable with an intact ion's.", "ωB97M-V": 11.81, "PBE0-D3(BJ)": 11.73, "r²SCAN-D4": 11.81, "B2GP-PLYP-D3(BJ)": 11.79, "CCSD(T)": 11.81}, {"member": "e⁻ + HfFCl2 → HfFCl⁺ + Cl + 2 e⁻ (X = F)", "ωB97M-V": 12.75, "PBE0-D3(BJ)": 12.7, "r²SCAN-D4": 12.81, "B2GP-PLYP-D3(BJ)": 12.74, "CCSD(T)": 12.75}, {"member": "e⁻ + HfCl3 → HfCl2⁺ + Cl + 2 e⁻ (X = Cl)", "ωB97M-V": 12.71, "PBE0-D3(BJ)": 12.64, "r²SCAN-D4": 12.76, "B2GP-PLYP-D3(BJ)": 12.68, "CCSD(T)": 12.71}, {"member": "e⁻ + HfCl2Br → HfClBr⁺ + Cl + 2 e⁻ (X = Br)", "ωB97M-V": 12.66, "PBE0-D3(BJ)": 12.58, "r²SCAN-D4": 12.7, "B2GP-PLYP-D3(BJ)": 12.6, "CCSD(T)": 12.66}, {"member": "e⁻ + HfCl2(NH2) → HfCl(NH2)⁺ + Cl + 2 e⁻ (X = NH2, amido)", "ωB97M-V": 12.13, "PBE0-D3(BJ)": 12.05, "r²SCAN-D4": 12.19, "B2GP-PLYP-D3(BJ)": 12.08, "CCSD(T)": 12.14}, {"member": "e⁻ + HfCl2(NMe2) → HfCl(NMe2)⁺ + Cl + 2 e⁻ (X = NMe2, dimethylamido)", "ωB97M-V": 11.81, "PBE0-D3(BJ)": 11.7, "r²SCAN-D4": 11.83, "B2GP-PLYP-D3(BJ)": 11.7, "CCSD(T)": 11.79}, {"member": "e⁻ + HfCl2(NEtMe) → HfCl(NEtMe)⁺ (rearranged) + Cl + 2 e⁻ (X = NEtMe, ethylmethylamido)", "note": "HfCl(NEtMe)⁺ has 1 new Hf–C contact at a bonding distance (2.51 Å). So this value isn't comparable with an intact ion's.", "ωB97M-V": 11.38, "PBE0-D3(BJ)": 11.29, "r²SCAN-D4": 11.37, "B2GP-PLYP-D3(BJ)": 11.34, "CCSD(T)": 11.38}, {"member": "e⁻ + HfCl2(NEt2) → HfCl(NEt2)⁺ (rearranged) + Cl + 2 e⁻ (X = NEt2, diethylamido)", "note": "HfCl(NEt2)⁺ has 1 new Hf–C contact at a bonding distance (2.48 Å) and 1 new Hf–H contact at a bonding distance (2.37 Å). So this value isn't comparable with an intact ion's.", "ωB97M-V": 11.3, "PBE0-D3(BJ)": 11.22, "r²SCAN-D4": 11.29, "B2GP-PLYP-D3(BJ)": 11.26}, {"member": "e⁻ + HfCl2(OH) → HfCl(OH)⁺ + Cl + 2 e⁻ (X = OH, hydroxo)", "ωB97M-V": 12.22, "PBE0-D3(BJ)": 12.15, "r²SCAN-D4": 12.28, "B2GP-PLYP-D3(BJ)": 12.19, "CCSD(T)": 12.22}, {"member": "e⁻ + HfCl2(OMe) → HfCl(OMe)⁺ + Cl + 2 e⁻ (X = OMe, methoxo)", "ωB97M-V": 12.0, "PBE0-D3(BJ)": 11.91, "r²SCAN-D4": 12.03, "B2GP-PLYP-D3(BJ)": 11.92, "CCSD(T)": 11.99}, {"member": "e⁻ + HfCl2(OEt) → HfCl(OEt)⁺ + Cl + 2 e⁻ (X = OEt, ethoxo)", "ωB97M-V": 11.91, "PBE0-D3(BJ)": 11.82, "r²SCAN-D4": 11.94, "B2GP-PLYP-D3(BJ)": 11.83, "CCSD(T)": 11.91}, {"member": "e⁻ + HfCl2(OiPr) → HfCl(OiPr)⁺ + Cl + 2 e⁻ (X = OiPr, isopropoxo)", "ωB97M-V": 11.86, "PBE0-D3(BJ)": 11.75, "r²SCAN-D4": 11.88, "B2GP-PLYP-D3(BJ)": 11.76, "CCSD(T)": 11.85}, {"member": "e⁻ + HfCl2(OtBu) → HfCl(OtBu)⁺ + Cl + 2 e⁻ (X = OtBu, tert-butoxo)", "ωB97M-V": 11.81, "PBE0-D3(BJ)": 11.7, "r²SCAN-D4": 11.83, "B2GP-PLYP-D3(BJ)": 11.71}], "agreement": {"margin": 0.05, "all methods": {"on_each_member's_sign": {"agree": 16, "disagree": 0}, "on_each_pair's_order": {"agree": 103, "disagree": 0, "too_close_to_tell": 17}}, "PBE0-D3(BJ) against ωB97M-V": {"on_each_member's_sign": {"agree": 16, "disagree": 0}, "on_each_pair's_order": {"agree": 107, "disagree": 0, "too_close_to_tell": 13}, "mean_difference": -0.0825, "mean_absolute_difference_as_percent_of_the_mean_size": 0.7, "mean_absolute_difference_in_changes_between_members_as_percent_of_their_mean_size": 4.1}, "r²SCAN-D4 against ωB97M-V": {"on_each_member's_sign": {"agree": 16, "disagree": 0}, "on_each_pair's_order": {"agree": 105, "disagree": 0, "too_close_to_tell": 15}, "mean_difference": 0.0337, "mean_absolute_difference_as_percent_of_the_mean_size": 0.3, "mean_absolute_difference_in_changes_between_members_as_percent_of_their_mean_size": 6.3}, "B2GP-PLYP-D3(BJ) against ωB97M-V": {"on_each_member's_sign": {"agree": 16, "disagree": 0}, "on_each_pair's_order": {"agree": 104, "disagree": 0, "too_close_to_tell": 16}, "mean_difference": -0.05, "mean_absolute_difference_as_percent_of_the_mean_size": 0.4, "mean_absolute_difference_in_changes_between_members_as_percent_of_their_mean_size": 8.1}, "CCSD(T) against ωB97M-V": {"on_each_member's_sign": {"agree": 14, "disagree": 0}, "on_each_pair's_order": {"agree": 82, "disagree": 0, "too_close_to_tell": 9}, "mean_difference": 0.00143, "mean_absolute_difference_as_percent_of_the_mean_size": 0.1, "mean_absolute_difference_in_changes_between_members_as_percent_of_their_mean_size": 2.6}}}, {"quantity": "the threshold at 0 K of dissociative attachment, with the electron on what remains, in eV", "methods_and_checks": ["A threshold is the least energy that an electron has to bring for the parts at rest, with no barrier or resonance calculated, and a negative one means that the step gives out energy. Single points in PySCF, in a triple-zeta basis with diffuse functions (quadruple zeta for CCSD(T)), on ωB97X-D3(BJ) structures, with a shared spin–orbit shift and, unless the value is vertical, zero-point energy. A member may never have been made. Each ion has the lowest form that any start reached. Other isomers weren't searched for, and may lie lower. Thresholds of attachment aren't checked against measurements."], "members": [{"member": "e⁻ + HfCpCl2 → HfCpCl⁻ + Cl (X = Cp)", "ωB97M-V": 4.56, "PBE0-D3(BJ)": 4.62, "r²SCAN-D4": 4.68, "B2GP-PLYP-D3(BJ)": 4.57, "CCSD(T)": 4.42}, {"member": "e⁻ + HfHCl2 → HfHCl⁻ + Cl (X = H)", "ωB97M-V": 4.36, "PBE0-D3(BJ)": 4.48, "r²SCAN-D4": 4.64, "B2GP-PLYP-D3(BJ)": 4.43, "CCSD(T)": 4.27}, {"member": "e⁻ + HfMeCl2 → HfMeCl⁻ + Cl (X = Me)", "ωB97M-V": 4.42, "PBE0-D3(BJ)": 4.52, "r²SCAN-D4": 4.7, "B2GP-PLYP-D3(BJ)": 4.46, "CCSD(T)": 4.31}, {"member": "e⁻ + HfEtCl2 → HfEtCl⁻ + Cl (X = Et)", "ωB97M-V": 4.42, "PBE0-D3(BJ)": 4.49, "r²SCAN-D4": 4.65, "B2GP-PLYP-D3(BJ)": 4.45, "CCSD(T)": 4.3}, {"member": "e⁻ + HfFCl2 → HfFCl⁻ + Cl (X = F)", "ωB97M-V": 3.98, "PBE0-D3(BJ)": 4.13, "r²SCAN-D4": 4.34, "B2GP-PLYP-D3(BJ)": 4.05, "CCSD(T)": 3.93}, {"member": "e⁻ + HfCl3 → HfCl2⁻ + Cl (X = Cl)", "ωB97M-V": 3.79, "PBE0-D3(BJ)": 3.96, "r²SCAN-D4": 4.18, "B2GP-PLYP-D3(BJ)": 3.86, "CCSD(T)": 3.75}, {"member": "e⁻ + HfCl2Br → HfClBr⁻ + Cl (X = Br)", "ωB97M-V": 3.74, "PBE0-D3(BJ)": 3.92, "r²SCAN-D4": 4.14, "B2GP-PLYP-D3(BJ)": 3.81, "CCSD(T)": 3.71}, {"member": "e⁻ + HfCl2(NH2) → HfCl(NH2)⁻ + Cl (X = NH2, amido)", "ωB97M-V": 4.49, "PBE0-D3(BJ)": 4.6, "r²SCAN-D4": 4.8, "B2GP-PLYP-D3(BJ)": 4.52, "CCSD(T)": 4.39}, {"member": "e⁻ + HfCl2(NMe2) → HfCl(NMe2)⁻ + Cl (X = NMe2, dimethylamido)", "ωB97M-V": 4.61, "PBE0-D3(BJ)": 4.7, "r²SCAN-D4": 4.89, "B2GP-PLYP-D3(BJ)": 4.65, "CCSD(T)": 4.53}, {"member": "e⁻ + HfCl2(NEtMe) → HfCl(NEtMe)⁻ + Cl (X = NEtMe, ethylmethylamido)", "ωB97M-V": 4.64, "PBE0-D3(BJ)": 4.69, "r²SCAN-D4": 4.87, "B2GP-PLYP-D3(BJ)": 4.67, "CCSD(T)": 4.55}, {"member": "e⁻ + HfCl2(NEt2) → HfCl(NEt2)⁻ + Cl (X = NEt2, diethylamido)", "ωB97M-V": 4.65, "PBE0-D3(BJ)": 4.71, "r²SCAN-D4": 4.87, "B2GP-PLYP-D3(BJ)": 4.68}, {"member": "e⁻ + HfCl2(OH) → HfCl(OH)⁻ + Cl (X = OH, hydroxo)", "ωB97M-V": 4.35, "PBE0-D3(BJ)": 4.46, "r²SCAN-D4": 4.66, "B2GP-PLYP-D3(BJ)": 4.39, "CCSD(T)": 4.27}, {"member": "e⁻ + HfCl2(OMe) → HfCl(OMe)⁻ + Cl (X = OMe, methoxo)", "ωB97M-V": 4.36, "PBE0-D3(BJ)": 4.46, "r²SCAN-D4": 4.66, "B2GP-PLYP-D3(BJ)": 4.42, "CCSD(T)": 4.3}, {"member": "e⁻ + HfCl2(OEt) → HfCl(OEt)⁻ + Cl (X = OEt, ethoxo)", "ωB97M-V": 4.37, "PBE0-D3(BJ)": 4.48, "r²SCAN-D4": 4.67, "B2GP-PLYP-D3(BJ)": 4.42, "CCSD(T)": 4.3}, {"member": "e⁻ + HfCl2(OiPr) → HfCl(OiPr)⁻ + Cl (X = OiPr, isopropoxo)", "ωB97M-V": 4.36, "PBE0-D3(BJ)": 4.48, "r²SCAN-D4": 4.67, "B2GP-PLYP-D3(BJ)": 4.42, "CCSD(T)": 4.3}, {"member": "e⁻ + HfCl2(OtBu) → HfCl(OtBu)⁻ + Cl (X = OtBu, tert-butoxo)", "ωB97M-V": 4.36, "PBE0-D3(BJ)": 4.47, "r²SCAN-D4": 4.66, "B2GP-PLYP-D3(BJ)": 4.42}], "agreement": {"margin": 0.05, "all methods": {"on_each_member's_sign": {"agree": 16, "disagree": 0}, "on_each_pair's_order": {"agree": 78, "disagree": 1, "too_close_to_tell": 41}}, "PBE0-D3(BJ) against ωB97M-V": {"on_each_member's_sign": {"agree": 16, "disagree": 0}, "on_each_pair's_order": {"agree": 88, "disagree": 0, "too_close_to_tell": 32}, "mean_difference": 0.107, "mean_absolute_difference_as_percent_of_the_mean_size": 2.5, "mean_absolute_difference_in_changes_between_members_as_percent_of_their_mean_size": 14.6}, "r²SCAN-D4 against ωB97M-V": {"on_each_member's_sign": {"agree": 16, "disagree": 0}, "on_each_pair's_order": {"agree": 79, "disagree": 1, "too_close_to_tell": 40}, "mean_difference": 0.289, "mean_absolute_difference_as_percent_of_the_mean_size": 6.7, "mean_absolute_difference_in_changes_between_members_as_percent_of_their_mean_size": 25.7}, "B2GP-PLYP-D3(BJ) against ωB97M-V": {"on_each_member's_sign": {"agree": 16, "disagree": 0}, "on_each_pair's_order": {"agree": 88, "disagree": 0, "too_close_to_tell": 32}, "mean_difference": 0.0475, "mean_absolute_difference_as_percent_of_the_mean_size": 1.1, "mean_absolute_difference_in_changes_between_members_as_percent_of_their_mean_size": 7.4}, "CCSD(T) against ωB97M-V": {"on_each_member's_sign": {"agree": 14, "disagree": 0}, "on_each_pair's_order": {"agree": 66, "disagree": 0, "too_close_to_tell": 25}, "mean_difference": -0.08, "mean_absolute_difference_as_percent_of_the_mean_size": 1.9, "mean_absolute_difference_in_changes_between_members_as_percent_of_their_mean_size": 12.2}}}]}